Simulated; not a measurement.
{"formula": "ZnZrF6", "space_group": "Fm-3m", "property": "Seebeck coefficient against doping and temperature", "of": {"carriers": "electrons"}, "method": {"name": "Boltzmann equation at a constant relaxation time, on HSE06's bands with spin–orbit coupling, as our own script fitted them to its levels and r²SCAN's", "program": "The DFT code and BoltzTraP2 26.3.1", "known_error": "In our only tests with gaps over 1 eV in r²SCAN, on three oxides and TiCoSb, whose gaps reach 2.2 eV, it fell short of all 14 measured coefficients, typically by a third."}, "notes": ["BoltzTraP2 interpolated the bands from 114 k-points that symmetry leaves distinct, and misses further points near the edges by about 1 meV.", "Each mass is that of one parabolic band with as many electrons and the same conductivity or Seebeck coefficient.", "While one sign of carrier conducts, the coefficient depends on how the relaxation time changes with energy, and not on its length. The second set of values has scattering in proportion to the density of states, which in doped crystals missed measurements by more, nearly always falling short, and sometimes had the wrong sign.", "Doping only moves the Fermi level in the static crystal's bands, which is crude at 10²¹ per cm³. Phonon drag and polarons are left out, and whether the crystal can be so doped or so heated isn't calculated.", "The remaining notes are on the crystal's structure and ground state.", "The gap of a halide in r²SCAN is typically 25 to 35% too narrow, by our tests."], "caution": "Some of these results are doubtful; see the notes after them.", "structure": {"cell": {"a": 8.054}, "sites": [["Zn", "4a", 0, 0, 0], ["Zr", "4b", 0.5, 0.5, 0.5], ["F", "24e", 0.2502, 0, 0]], "relaxed_in": "r²SCAN", "starting_structure": "a calculated one from the Materials Project"}, "values": {"net_doping_per_cm3": [1e+18, 1e+19, 1e+20, 1e+21], "seebeck_coefficient_microvolt_per_K": {"300 K": [-862, -664, -465, -266], "600 K": [-907, -709, -510, -311], "900 K": [-933, -735, -537, -338]}, "seebeck_coefficient_with_scattering_by_density_of_states_microvolt_per_K": {"300 K": [-850, -656, -459, -264], "600 K": [-1123, -932, -736, -543], "900 K": [-1185, -990, -792, -594]}, "conductivity_over_relaxation_time_1e18_per_ohm_m_s": {"300 K": [0.001, 0.01, 0.1, 0.98], "600 K": [0.0006, 0.006, 0.06, 0.58], "900 K": [0.00045, 0.0045, 0.045, 0.44]}, "fermi_level_above_the_conduction_band_bottom_eV": {"300 K": [-0.22, -0.16, -0.1, -0.04], "600 K": [-0.48, -0.36, -0.24, -0.12], "900 K": [-0.75, -0.57, -0.39, -0.21]}, "conductivity_mass_in_electron_masses": {"300 K": [27, 27, 27, 29], "600 K": [47, 47, 47, 48], "900 K": [63, 62, 63, 64]}, "seebeck_mass_in_electron_masses": {"300 K": [17, 17, 17, 17], "600 K": [12, 12, 12, 12], "900 K": [10, 10, 10, 9.9]}, "highest_power_factor_over_relaxation_time_1e10_W_per_m_K2_s": {"300 K": 7.0, "600 K": 5.7, "900 K": 5.1}, "doping_at_that_power_factor_per_cm3": {"300 K": 1e+21, "600 K": 1e+21, "900 K": 1e+21}, "seebeck_coefficient_at_that_power_factor_microvolt_per_K": {"300 K": -266, "600 K": -311, "900 K": -338}, "gap_of_these_bands_eV": 8.65}, "ground_state": {"method": "r²SCAN", "program": "dft", "energy_above_hull_meV_per_atom": 19, "magnetic_order": "none"}, "notes_on_the_results": {"notes": ["The electrons are so heavy that they may hop rather than move in bands, which the calculation assumes.", "The bands are r²SCAN's, corrected by a fit to HSE06's own levels at 54 k-points. Near the edges the fit misses a point that is left out of it by about 7 meV, on average.", "The bands have a gap of 8.65 eV, against a gap of 6.76 eV in r²SCAN with spin–orbit coupling.", "Within 0.3 eV of their bottom, the conduction bands have minima at L (one valley), at Γ (one valley, 0.01 eV higher), at Γ (one valley, 0.11 eV higher) and at Γ (one valley, 0.15 eV higher). Valleys with a barrier of under 15 meV between them count as one.", "At 600 K and light doping, the undoped crystal's own electrons and holes shrink the second set's values, which then hang on the gap.", "The highest power factor is sought among the dopings of 10¹⁷ to 10²¹ per cm³ that give the coefficient the carriers' own sign, and leave the Fermi level within 0.5 eV of the gap. At 300, 600 and 900 K it is still rising at one of those limits."]}, "run_times": {"this_property": ["r²SCAN+SOC single point with band energies, 5 runs (8 atoms, 4×4×4 k-mesh): from 6 s (bands at 3 k-points) to 11 s (bands at 19 k-points) on 4 vCPUs (AMD EPYC), summing to 42 s.", "r²SCAN+SOC single point with band energies (8 atoms, 4×4×4 k-mesh, bands at 102 k-points): 37 s on 16 vCPUs (Intel Xeon).", "Gaussian-process model of a hybrid's correction to the bands, 4 runs: 1 to 2 s each on 4 vCPUs, summing to 6 s.", "HSE06+SOC single point with band energies, 3 runs (8 atoms, 4×4×4 k-mesh, light settings): from 25 s to 42 s (both of those: bands at 14 k-points) on 16 vCPUs (AMD EPYC), summing to 1.8 min.", "BoltzTraP2, band interpolation and Boltzmann transport (8 atoms, 14 bands, 114 irreducible k-points): 7 s on 4 vCPUs (Intel Xeon).", "BoltzTraP2, band interpolation and search for valleys (8 atoms, 14 bands, 114 irreducible k-points): 3 s on 4 vCPUs (Intel Xeon).", "Together these used 42 vCPU-minutes."]}}